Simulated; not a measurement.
{"formula": "Ag2Au8In", "space_group": "C2/m", "property": "plasma frequency and Fermi velocity", "method": {"name": "r²SCAN", "program": "The DFT code and BoltzTraP2 26.3.1", "known_error": "In our tests on 28 metals, its plasma frequencies missed the measured ones by 13% in the median and were mostly too high, most of all in the magnets Fe and FeSn, at 1.7 and 2.6 times the measured."}, "notes": ["BoltzTraP2 interpolated the bands from 6161 irreducible k-points. The sums over the Fermi surface are at 300 K, without spin–orbit coupling. The plasma frequency is Drude's, unscreened. All electrons are taken to have one mean free path λ, which isn't calculated. Correlations that make electrons heavier are left out."], "structure": {"cell": {"a": 14.149, "b": 5.731, "c": 5.084, "beta": 93.29}, "sites": [["Ag", "4i", 0.3407, 0, 0.1822], ["Au", "4g", 0, 0.2564, 0], ["Au", "4i", 0.1682, 0, 0.8307], ["Au", "8j", 0.1657, 0.2527, 0.3289], ["In", "2c", 0, 0, 0.5]], "relaxed_in": "r²SCAN", "starting_structure": "a calculated one from the Alexandria database"}, "values": {"plasma_frequency_eV": 6.57, "rms_fermi_velocity_1e5_m_per_s": 10.6, "resistivity_times_mean_free_path_1e-16_ohm_m2": 12.8, "lowest_plasma_frequency_eV": 6.33, "highest_plasma_frequency_eV": 6.99, "resistivity_times_mean_free_path_along_best_axis_1e-16_ohm_m2": 11.6, "resistivity_times_mean_free_path_along_worst_axis_1e-16_ohm_m2": 13.7}, "ground_state": {"method": "r²SCAN", "program": "dft", "energy_above_hull_meV_per_atom": 32, "magnetic_order": "none"}, "notes_on_the_results": {"notes": ["The plasma frequency is 6.99 eV at 26° from c, 6.36 at 9° from [101] and 6.33 along b, with a root mean square of 6.57. On their own k-mesh, these sums have 0.27 states per eV and atom at the Fermi level.", "The resistivity times λ is 11.6 × 10⁻¹⁶ Ω m² at 19° from c, 13.3 at 19° from the normal to the bc plane and 13.7 along b, with a harmonic mean of 12.8."]}, "run_times": {"this_property": ["r²SCAN single point with band energies, 19 runs (11 atoms, 216 k-points): from 18 s (bands at 112 k-points) to 36 s (bands at 320 k-points) on 16 vCPUs (AMD EPYC), summing to 8.9 min.", "BoltzTraP2, band interpolation and Boltzmann transport, 4 runs (11 atoms, 7 bands): from 11 s (112 irreducible k-points) to 27 s (2,187 irreducible k-points) on 4 vCPUs (Intel Xeon), summing to 70 s.", "BoltzTraP2, band interpolation and Boltzmann transport (11 atoms, 7 bands, 6,161 irreducible k-points): 1.8 min on 32 vCPUs (AMD EPYC).", "Together these used 3.4 vCPU-hours."]}}